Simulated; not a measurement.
{"formula": "YScS2Br2", "space_group": "Pmm2", "property": "spin–orbit splittings at the band edges", "method": {"name": "r²SCAN with spin–orbit coupling", "program": "dft", "known_error": "In our tests on 11 semiconductors with no atom heavier than tellurium, r²SCAN's split-off energies were typically 5% under the measured ones (in Carrier and Wei, arXiv:cond-mat/0403409), while its gaps are usually too narrow, and its spin splittings have had only one test against measurement (Sakano et al., arXiv:1205.3005)."}, "notes": ["The bands, and so the gap, were made self-consistent with spin–orbit coupling, with no atom moved.", "Coordinates of k are in the reciprocal axes of the conventional cell.", "The remaining notes are on the crystal's structure and ground state.", "The gap in r²SCAN+rVV10 is typically 20 to 30% too narrow, by our tests."], "values": {"r²SCAN_gap_without_the_coupling_eV": 2.53, "r²SCAN_gap_with_the_coupling_eV": 2.48, "valence_top_at": "Γ", "conduction_bottom_at": "near k = (0.5, 0.08, 0)", "valence_split_off_energy_eV": 0.19, "valence_spin_splitting_meV": 0, "valence_spin_splitting_coefficient_α_eV_Å": "under 0.05", "conduction_spin_splitting_meV": 7}, "structure": {"cell": {"a": 3.902, "b": 5.233, "c": 8.03}, "sites": [["Y", "1a", 0, 0, 0], ["Sc", "1d", 0.5, 0.5, 0.2714], ["S", "1b", 0, 0.5, 0.0586], ["S", "1c", 0.5, 0, 0.2363], ["Br", "1b", 0, 0.5, 0.499], ["Br", "1c", 0.5, 0, 0.7519]], "relaxed_in": "r²SCAN+rVV10", "starting_structure": "a calculated one from the Open Quantum Materials Database"}, "ground_state": {"method": "r²SCAN+rVV10", "program": "dft", "energy_above_hull_meV_per_atom": 26, "magnetic_order": "none"}, "notes_on_the_results": {"notes": ["Without the coupling, the valence edge at Γ has three levels within 291 meV. With it, the second pair of levels there lies 87 meV lower than the first, and the third 380 meV lower. That fits one threefold level which the crystal field has split, with a split-off energy of 194 meV, though the levels' orbitals weren't examined.", "Without the coupling, the conduction edge isn't a threefold level that lies clear of the other bands, so it gets no split-off energy.", "Spins at the valence edge: the band's two branches lie within 1 meV of each other. Near Γ they have no splitting that is linear in k, or one with a coefficient under 0.05 eV Å. The fit gives about 0.029, which is too small to be resolved here.", "Spins at the conduction edge: the band's two branches lie 6.7 meV apart. The edge lies 0.100 Å⁻¹ from the zone-boundary point k = (0.5, 0, 0), where time reversal makes them meet, and 7.6 meV lower than the band there. That is more than the splitting, so the edge has been moved by something else, and no linear coefficient describes it."]}, "run_times": {"this_property": ["r²SCAN single point, 2 runs (6 atoms): 6 s (48 k-points) and 9 s (240 k-points) on 4 vCPUs (Intel Xeon).", "r²SCAN single point with band energies, 3 runs (6 atoms, 48 k-points): from 7 s (bands at 7 k-points) to 13 s (bands at 88 k-points) on 4 vCPUs (Intel Xeon), summing to 28 s.", "r²SCAN+SOC single point with band energies (6 atoms, 48 k-points, with a search for the band edges over many further k-points): 7 s on 16 vCPUs (AMD EPYC).", "Together these used 4.7 vCPU-minutes."]}}